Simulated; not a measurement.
{"formula": "Ge2TeS2", "space_group": "Cc", "property": "Raman spectrum", "method": {"name": "harmonic modes at Γ, from force constants by displacements in r²SCAN+rVV10, and Born charges and Raman tensors by perturbation theory in r²SCAN, with Placzek's formula for a powder's areas at 532 nm and 300 K, off resonance", "program": "The DFT code, with our own scripts for the modes, their symmetries and their areas", "known_error": "In our tests on 40 insulators, half of 110 measured Raman lines were met within 1.4%, and nine in ten within 7%; the line of largest area was the one that is measured strongest in 8 of 10 crystals (whose spectra we took from memory), and no efficiency was set against a measured one."}, "notes": ["Strongest means of largest area. Widths aren't calculated, and a narrow line may stand taller.", "Only a few kinds of bond are examined in naming a mode's motion, so it may also stretch others.", "Stability away from Γ wasn't calculated.", "The values leave out spin–orbit coupling.", "The remaining notes are on the crystal's structure and ground state.", "The gap in r²SCAN+rVV10 is typically 20 to 30% too narrow, by our tests."], "caution": "Some of these results are doubtful; see the notes after them.", "values": {"lines_allowed_by_symmetry": 27, "strongest_line_cm-1": 89, "strongest_line_percent_of_area": 30, "strongest_line_efficiency_1e-9_per_cm_per_sr": 16000, "total_efficiency_1e-9_per_cm_per_sr": 54000, "lines": [{"frequency_cm-1": 40, "symmetry": "A′", "area_percent_of_strongest": null, "kinetic_energy_and_motion": "Ge 50%, Te 28%, S 23%"}, {"frequency_cm-1": 46, "symmetry": "A″", "area_percent_of_strongest": null, "kinetic_energy_and_motion": "Te 66%, S 22%"}, {"frequency_cm-1": 58, "symmetry": "A′", "area_percent_of_strongest": 11, "kinetic_energy_and_motion": "Te 49%, Ge 30%, S 22%"}, {"frequency_cm-1": 71, "symmetry": "A″", "area_percent_of_strongest": 18, "kinetic_energy_and_motion": "Ge 58%, S 28%"}, {"frequency_cm-1": 79, "symmetry": "A′", "area_percent_of_strongest": 15, "kinetic_energy_and_motion": "Ge 57%, S 22%, Te 21%"}, {"frequency_cm-1": 81, "symmetry": "A″", "area_percent_of_strongest": 4, "kinetic_energy_and_motion": "Ge 36%, S 34%, Te 30%"}, {"frequency_cm-1": 89, "symmetry": "A′", "area_percent_of_strongest": 100, "kinetic_energy_and_motion": "S 50%, Te 40%"}, {"frequency_cm-1": 90, "symmetry": "A″", "area_percent_of_strongest": 19, "kinetic_energy_and_motion": "Ge 46%, Te 40%"}, {"frequency_cm-1": 110, "symmetry": "A″", "area_percent_of_strongest": 13, "kinetic_energy_and_motion": "Ge 62%, S 30%"}, {"frequency_cm-1": 117, "symmetry": "A′", "area_percent_of_strongest": 3, "kinetic_energy_and_motion": "Ge 63%, S 22%"}, {"frequency_cm-1": 121, "symmetry": "A″", "area_percent_of_strongest": 36, "kinetic_energy_and_motion": "Ge 41%, Te 37%, S 22%"}, {"frequency_cm-1": 145, "symmetry": "A′", "area_percent_of_strongest": 38, "kinetic_energy_and_motion": "S 39%, Ge 37%, Te 24%"}, {"frequency_cm-1": 146, "symmetry": "A″", "area_percent_of_strongest": 15, "kinetic_energy_and_motion": "S 47%, Ge 31%, Te 22%"}, {"frequency_cm-1": 187, "symmetry": "A″", "area_percent_of_strongest": 8, "kinetic_energy_and_motion": "Ge 56%, Te 26%, S 18%"}, {"frequency_cm-1": 191, "symmetry": "A′", "area_percent_of_strongest": 8, "kinetic_energy_and_motion": "Ge 53%, Te 24%, S 23%"}, {"frequency_cm-1": 215, "symmetry": "A′", "area_percent_of_strongest": 4, "kinetic_energy_and_motion": "Ge 49%, S 40%"}, {"frequency_cm-1": 223, "symmetry": "A″", "area_percent_of_strongest": 4, "kinetic_energy_and_motion": "S 73%, Ge 25%; stretches Ge–S"}, {"frequency_cm-1": 227, "symmetry": "A′", "area_percent_of_strongest": 14, "kinetic_energy_and_motion": "Ge 55%, S 33%"}, {"frequency_cm-1": 250, "symmetry": "A″", "area_percent_of_strongest": 4, "kinetic_energy_and_motion": "Ge 72%"}, {"frequency_cm-1": 276, "symmetry": "A′", "area_percent_of_strongest": 1, "kinetic_energy_and_motion": "S 75%, Ge 25%; stretches Ge–S"}, {"frequency_cm-1": 277, "symmetry": "A″", "area_percent_of_strongest": "<1", "kinetic_energy_and_motion": "S 63%, Ge 36%; stretches Ge–S"}, {"frequency_cm-1": 301, "symmetry": "A′", "area_percent_of_strongest": 2, "kinetic_energy_and_motion": "S 70%, Ge 30%; stretches Ge–S"}, {"frequency_cm-1": 303, "symmetry": "A″", "area_percent_of_strongest": 2, "kinetic_energy_and_motion": "S 73%, Ge 26%; stretches Ge–S"}, {"frequency_cm-1": 339, "symmetry": "A″", "area_percent_of_strongest": 1, "kinetic_energy_and_motion": "S 70%, Ge 30%; stretches Ge–S"}, {"frequency_cm-1": 355, "symmetry": "A′", "area_percent_of_strongest": 4, "kinetic_energy_and_motion": "S 72%, Ge 27%; stretches Ge–S"}, {"frequency_cm-1": 404, "symmetry": "A″", "area_percent_of_strongest": "<1", "kinetic_energy_and_motion": "S 74%, Ge 26%; stretches Ge–S"}, {"frequency_cm-1": 410, "symmetry": "A′", "area_percent_of_strongest": 13, "kinetic_energy_and_motion": "S 71%, Ge 29%; stretches Ge–S"}], "optical_modes_by_where_symmetry_allows_them": {"Raman and infrared": "13A′ + 14A″"}, "mean_electronic_permittivity": 6.39}, "structure": {"cell": {"a": 9.668, "b": 14.206, "c": 6.706, "beta": 135.03}, "sites": [["Ge", "4a", 0, 0.0596, 0], ["Ge", "4a", 0.229, 0.2313, 0.1463], ["Te", "4a", 0.3291, 0.4151, -0.0218], ["S", "4a", 0.3203, 0.0742, 0.2941], ["S", "4a", 0.4578, 0.2965, 0.6099]], "relaxed_in": "r²SCAN+rVV10", "starting_structure": "a calculated one from the Alexandria database"}, "ground_state": {"method": "r²SCAN+rVV10", "program": "dft", "energy_above_hull_meV_per_atom": 159, "magnetic_order": "none"}, "notes_on_the_results": {"notes": ["Its lines under 50 cm⁻¹ aren't counted among the strongest, in the shares or in the efficiencies. They lie close to the laser's own line, and their areas go nearly as the inverse square of an unsure frequency. As calculated, and in percent of the strongest line above 50 cm⁻¹, those areas are 22 at 40 and 4 at 46 cm⁻¹.", "In the vibration at 89 cm⁻¹, with the largest move of an atom taken as 0.1 Å, the first-order changes of length include 0.00 to +0.02 Å for Ge–Te (2.57 to 2.63 Å long, and changing most at 2.57).", "For the three strongest lines above 50 cm⁻¹, the sites with at least 15% of the kinetic energy are: S1 (46%) and Te (40%) in the A′ line at 89 cm⁻¹; Ge2 (35%), S1 (34%) and Te (24%) in the A′ line at 145 cm⁻¹; Te (37%), Ge2 (25%) and Ge1 (16%) in the A″ line at 121 cm⁻¹. An element's sites are numbered in the structure's order.", "With a least direct gap of only 1.73 eV in r²SCAN+rVV10, the Raman strengths are rough, and in our test a gap of 1.2 eV gave ZnO the wrong strongest line. They grow fast as a gap narrows, so any error in the gap shows in them, and a laser of 2.33 eV that is near the real gap, or above it, gives other strengths, by resonance.", "Polar modes are given at their transverse frequencies, with only the Raman area that is scattered within about 15 cm⁻¹ of those. Their longitudinal and oblique waves scatter at other frequencies, up to 417 cm⁻¹, and are left out of the lines, the total and the shares."]}, "run_times": {"this_property": ["r²SCAN+rVV10 finite-difference Γ-point phonons with their ground state (10 atoms, 48 k-points): 5.6 min on 4 vCPUs (AMD EPYC).", "r²SCAN DFPT permittivity and Born charges with their ground state (10 atoms, 48 k-points, further k-points of its own for the field's response): 26 s on 16 vCPUs (AMD EPYC).", "r²SCAN DFPT Raman tensors and χ⁽²⁾ with their ground state (10 atoms, 4×4×4 k-mesh, 112-point k-mesh for the density and further k-points of its own for the field's response): 5.2 min on 16 vCPUs (Intel Xeon).", "Together these used 1.9 vCPU-hours."]}}